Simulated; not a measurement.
{"formula": "HfCoAl2", "space_group": "Cmcm", "property": "Bader charges", "method": {"name": "r²SCAN, with Bader's analysis of the density", "program": "our DFT code", "known_error": "In our tests on over 100 crystals, our DFT code's and VASP's mean charges of an element differed by 0.01 e in the median, and by about 0.3 e at most, in perchlorates, where our DFT code's match a calculation with all the electrons."}, "notes": ["A Bader charge is not an oxidation state: in a salt it's usually smaller, and in an alloy it also counts how the atoms share the space.", "Our own script averages the atoms' charges, and gives any maximum of the density on a bond between two like atoms of a non-metal or metalloid to those atoms.", "Electrons between the atoms, as in an electride, count as an atom's unless the density has a maximum there.", "The values leave out spin–orbit coupling.", "The remaining notes are on the crystal's structure and ground state.", "r²SCAN puts the magnetic metals Cr, Fe and Co too low in energy beside many of their compounds, so one that has been made can seem unstable, most of all where that element is among its competing phases."], "values": {"mean_charges_e": {"Hf": 1.43, "Co": -3.54, "Al": 1.06}, "mean_basin_volumes_Å3": {"Hf": 15.0, "Co": 25.4, "Al": 10.3}}, "structure": {"cell": {"a": 3.963, "b": 9.323, "c": 6.605}, "sites": [["Hf", "4c", 0, 0.0682, 0.25], ["Co", "4c", 0, 0.7903, 0.25], ["Al", "8f", 0, 0.3538, 0.052]], "relaxed_in": "r²SCAN", "starting_structure": "a calculated one from the Alexandria database"}, "ground_state": {"method": "r²SCAN", "program": "our DFT code", "energy_above_hull_meV_per_atom": 20, "magnetic_order": "none"}, "run_times": {"this_property": ["Our DFT code, r²SCAN single point with Bader charges (8 atoms, 800 k-points): 49 s on 4 vCPUs (AMD EPYC)."]}}